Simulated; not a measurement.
{"formula": "Ba3Pb2Cl10", "space_group": "R-3m", "property": "Bader charges", "method": {"name": "r²SCAN+rVV10, with Bader's analysis of the density", "program": "our DFT code", "known_error": "In our tests on over 100 crystals, our DFT code's and VASP's mean charges of an element differed by 0.01 e in the median, and by about 0.3 e at most, in perchlorates, where our DFT code's match a calculation with all the electrons."}, "notes": ["Sites are numbered by element in the order of the structure's list, and are given only where an element's atoms differ by 0.05 e or more.", "A Bader charge is not an oxidation state: in a salt it's usually smaller, and in an alloy it also counts how the atoms share the space.", "Our own script averages the atoms' charges, and gives any maximum of the density on a bond between two like atoms of a non-metal or metalloid to those atoms.", "The values leave out spin–orbit coupling.", "The remaining notes are on the crystal's structure and ground state.", "Without spin–orbit coupling, the gap in r²SCAN+rVV10 of a halide of Tl or Pb is typically about 10% too narrow.", "With spin–orbit coupling a gap in r²SCAN+rVV10 is usually too narrow, so it needn't be nearer the real one than the gap without."], "values": {"mean_charges_e": {"Ba": 1.62, "Pb": 1.39, "Cl": -0.76}, "charges_of_unlike_sites_e": {"Cl1": -0.81, "Cl2": -0.69, "Cl3": -0.78, "Cl4": -0.81, "Cl5": -0.73}, "mean_basin_volumes_Å3": {"Ba": 26.2, "Pb": 23.9, "Cl": 31.6}}, "structure": {"cell": {"a": 5.076, "c": 61.628}, "sites": [["Ba", "3a", 0, 0, 0], ["Ba", "6c", 0, 0, 0.4028], ["Pb", "6c", 0, 0, 0.1978], ["Cl", "6c", 0, 0, 0.0516], ["Cl", "6c", 0, 0, 0.1502], ["Cl", "6c", 0, 0, 0.2462], ["Cl", "6c", 0, 0, 0.3512], ["Cl", "6c", 0, 0, 0.4542]], "relaxed_in": "r²SCAN+rVV10", "starting_structure": "a calculated one, made by putting other elements into a structure from the Materials Project or the Crystallography Open Database and relaxing it with the learned potential PET-OMat"}, "ground_state": {"method": "r²SCAN+rVV10", "program": "our DFT code", "energy_above_hull_meV_per_atom": 27, "magnetic_order": "none"}, "notes_on_the_results": {"notes": ["The basins leave out 4% of the cell, where the density is under 0.001 electrons per bohr³."]}, "run_times": {"this_property": ["Our DFT code, r²SCAN+rVV10 single point with Bader charges (15 atoms, 121 k-points): 18 s on 16 vCPUs (Intel Xeon)."]}}